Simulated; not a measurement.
{"series": "interstitial H beside site 166 in a stack of amorphous HfO₂ on monolayer MoS₂, and in stacks of the same bonding, by the sheet's metal", "what_changes": "the sheet's metal", "about": "These values are gathered from the members' own records, and the series may have further members that aren't given here. A pair of members is compared in the methods that have both. The methods disagree on it if two put it in opposite orders, each by more than any stated margin, and it's otherwise too close to tell if one is within that margin. Signs are counted likewise. A percentage is null where the mean size is within the margin. Agreement between methods doesn't show that they're right.", "quantities": [{"quantity": "the formation energy of charge −1, in eV, with atoms exchanged with their elements and the Fermi level at the valence edge that each member names", "methods_and_checks": ["Plane-wave PAW DFT, with waves that fade out about a cutoff of 510 eV and end at 561, the one k-point (¼, ¼, ¼) and 0.01 eV of Gaussian smearing. The meta-GGA r²SCAN and the screened hybrid HSE06 each relaxed all the atoms, at a fixed lattice. In this stack r²SCAN has rVV10 and HSE06 has D3(BJ), and the others have no dispersion. In the model that corrects for periodic images, the sheet has its bulk crystal's permittivities over one layer's spacing, and a further 0.6 Å of vacuum, with smoothed edges, parts it from the insulator on each side. That width was fitted to the far atoms' potentials in 58 charged states of such stacks with glasses, and in five with h-BN. Each cell is a periodic stack of 200 to 350 atoms or so, and a charge's images are corrected for in a model of layered dielectrics. Each charge has the lowest form that a search found near that site with the charge kept at the defect. Where a level lies outside the stack's gap, one of its charges is only metastable, and may lie several eV over a form that gives its carrier to the bands. A layer's band edges are calculated apart, in the same functional on a k-mesh, and lined up by the potential at its inner atoms. They are the bulk material's, and lack a thin layer's confinement, though a monolayer's are those of the lone sheet. A crystal's have r²SCAN's shift from spin–orbit coupling, which nothing else has, and a glass's lie in the tails of its bands. Against 10 measured levels of dangling bonds at Si and SiC under SiO₂, HSE06 was 0.58 eV off on average (28% of the gap). That failed our check, as it did no better between like cases than predicting no change. On Si its +1/0 levels were on average 0.31 eV too low (28%), and its 0/−1 levels 0.13 eV too high (12%). On SiC those of a C adatom over a second-layer C, which may not be the measured centre, were 2.01 eV too high (62%). Against 46 measured levels of main-group defects in bulk crystals, placed in the middle of such stacks' channels, HSE06 gave a value for 43, and was 0.13 eV off on average (7% of the gap). That missed our marks, but beat predicting no change between like cases. Against 24 measured levels of transition metals placed likewise, HSE06 was 0.18 eV off on average (13% of the gap). That passed our check. Against 9 measured levels in insulators, which are less surely assigned, HSE06 gave a value for 7, and was 0.54 eV off on average (8% of the insulator's calculated gap), mostly too low. That missed our marks, but beat predicting no change between like cases. Against 36 measured valence offsets at insulators, HSE06 was 0.73 eV off on average (36% of their size), mostly too low. That missed our marks, but beat predicting no change between like cases. HSE06's isotropic hyperfine couplings were a median of 22% from 9 measured ones. That missed our marks, but beat predicting no change between like cases."], "members": [{"member": "Mo: interstitial H, 2.5 Å into the amorphous HfO₂ from interface 1, monolayer MoS₂ under amorphous HfO₂ (started beside O166), from the valence edge of monolayer MoS₂", "HSE06": 3.34, "HISS": 3.61, "r²SCAN": 3.02}, {"member": "W: interstitial H, 2.6 Å into the amorphous HfO₂ from interface 1, monolayer WS₂ under amorphous HfO₂ (started beside O166), from the valence edge of monolayer WS₂", "HSE06": 2.91, "HISS": 3.15, "r²SCAN": 2.66}], "agreement": {"margin": 0.05, "all methods": {"on_each_member's_sign": {"agree": 2, "disagree": 0}, "on_each_pair's_order": {"agree": 1, "disagree": 0}}, "HISS against HSE06": {"on_each_member's_sign": {"agree": 2, "disagree": 0}, "on_each_pair's_order": {"agree": 1, "disagree": 0}, "mean_difference": 0.255, "mean_absolute_difference_as_percent_of_the_mean_size": 8.2, "mean_absolute_difference_in_changes_between_members_as_percent_of_their_mean_size": 7.0}, "r²SCAN against HSE06": {"on_each_member's_sign": {"agree": 2, "disagree": 0}, "on_each_pair's_order": {"agree": 1, "disagree": 0}, "mean_difference": -0.285, "mean_absolute_difference_as_percent_of_the_mean_size": 9.1, "mean_absolute_difference_in_changes_between_members_as_percent_of_their_mean_size": 16.3}}}, {"quantity": "the formation energy of charge +1, in eV, with atoms exchanged with their elements and the Fermi level at the valence edge that each member names", "methods_and_checks": ["Plane-wave PAW DFT, with waves that fade out about a cutoff of 510 eV and end at 561, the one k-point (¼, ¼, ¼) and 0.01 eV of Gaussian smearing. The meta-GGA r²SCAN and the screened hybrid HSE06 each relaxed all the atoms, at a fixed lattice. In this stack r²SCAN has rVV10 and HSE06 has D3(BJ), and the others have no dispersion. In the model that corrects for periodic images, the sheet has its bulk crystal's permittivities over one layer's spacing, and a further 0.6 Å of vacuum, with smoothed edges, parts it from the insulator on each side. That width was fitted to the far atoms' potentials in 58 charged states of such stacks with glasses, and in five with h-BN. Each cell is a periodic stack of 200 to 350 atoms or so, and a charge's images are corrected for in a model of layered dielectrics. Each charge has the lowest form that a search found near that site with the charge kept at the defect. Where a level lies outside the stack's gap, one of its charges is only metastable, and may lie several eV over a form that gives its carrier to the bands. A layer's band edges are calculated apart, in the same functional on a k-mesh, and lined up by the potential at its inner atoms. They are the bulk material's, and lack a thin layer's confinement, though a monolayer's are those of the lone sheet. A crystal's have r²SCAN's shift from spin–orbit coupling, which nothing else has, and a glass's lie in the tails of its bands. Against 10 measured levels of dangling bonds at Si and SiC under SiO₂, HSE06 was 0.58 eV off on average (28% of the gap). That failed our check, as it did no better between like cases than predicting no change. On Si its +1/0 levels were on average 0.31 eV too low (28%), and its 0/−1 levels 0.13 eV too high (12%). On SiC those of a C adatom over a second-layer C, which may not be the measured centre, were 2.01 eV too high (62%). Against 46 measured levels of main-group defects in bulk crystals, placed in the middle of such stacks' channels, HSE06 gave a value for 43, and was 0.13 eV off on average (7% of the gap). That missed our marks, but beat predicting no change between like cases. Against 24 measured levels of transition metals placed likewise, HSE06 was 0.18 eV off on average (13% of the gap). That passed our check. Against 9 measured levels in insulators, which are less surely assigned, HSE06 gave a value for 7, and was 0.54 eV off on average (8% of the insulator's calculated gap), mostly too low. That missed our marks, but beat predicting no change between like cases. Against 36 measured valence offsets at insulators, HSE06 was 0.73 eV off on average (36% of their size), mostly too low. That missed our marks, but beat predicting no change between like cases. HSE06's isotropic hyperfine couplings were a median of 22% from 9 measured ones. That missed our marks, but beat predicting no change between like cases."], "members": [{"member": "Mo: interstitial H, 3.7 Å into the amorphous HfO₂ from interface 1, monolayer MoS₂ under amorphous HfO₂ (started beside O166), from the valence edge of monolayer MoS₂", "HSE06": -2.25, "HISS": -2.31, "r²SCAN": -1.71}, {"member": "W: interstitial H, 3.8 Å into the amorphous HfO₂ from interface 1, monolayer WS₂ under amorphous HfO₂ (started beside O166), from the valence edge of monolayer WS₂", "HSE06": -1.81, "HISS": -1.85, "r²SCAN": -1.33}], "agreement": {"margin": 0.05, "all methods": {"on_each_member's_sign": {"agree": 2, "disagree": 0}, "on_each_pair's_order": {"agree": 1, "disagree": 0}}, "HISS against HSE06": {"on_each_member's_sign": {"agree": 2, "disagree": 0}, "on_each_pair's_order": {"agree": 1, "disagree": 0}, "mean_difference": -0.05, "mean_absolute_difference_as_percent_of_the_mean_size": 2.5, "mean_absolute_difference_in_changes_between_members_as_percent_of_their_mean_size": 4.5}, "r²SCAN against HSE06": {"on_each_member's_sign": {"agree": 2, "disagree": 0}, "on_each_pair's_order": {"agree": 1, "disagree": 0}, "mean_difference": 0.51, "mean_absolute_difference_as_percent_of_the_mean_size": 25.1, "mean_absolute_difference_in_changes_between_members_as_percent_of_their_mean_size": 13.6}}}, {"quantity": "the formation energy of charge 0, in eV, with atoms exchanged with their elements", "methods_and_checks": ["Plane-wave PAW DFT, with waves that fade out about a cutoff of 510 eV and end at 561, the one k-point (¼, ¼, ¼) and 0.01 eV of Gaussian smearing. The meta-GGA r²SCAN and the screened hybrid HSE06 each relaxed all the atoms, at a fixed lattice. In this stack r²SCAN has rVV10 and HSE06 has D3(BJ), and the others have no dispersion. In the model that corrects for periodic images, the sheet has its bulk crystal's permittivities over one layer's spacing, and a further 0.6 Å of vacuum, with smoothed edges, parts it from the insulator on each side. That width was fitted to the far atoms' potentials in 58 charged states of such stacks with glasses, and in five with h-BN. Each cell is a periodic stack of 200 to 350 atoms or so, and a charge's images are corrected for in a model of layered dielectrics. Each charge has the lowest form that a search found near that site with the charge kept at the defect. Where a level lies outside the stack's gap, one of its charges is only metastable, and may lie several eV over a form that gives its carrier to the bands. A layer's band edges are calculated apart, in the same functional on a k-mesh, and lined up by the potential at its inner atoms. They are the bulk material's, and lack a thin layer's confinement, though a monolayer's are those of the lone sheet. A crystal's have r²SCAN's shift from spin–orbit coupling, which nothing else has, and a glass's lie in the tails of its bands. Against 10 measured levels of dangling bonds at Si and SiC under SiO₂, HSE06 was 0.58 eV off on average (28% of the gap). That failed our check, as it did no better between like cases than predicting no change. On Si its +1/0 levels were on average 0.31 eV too low (28%), and its 0/−1 levels 0.13 eV too high (12%). On SiC those of a C adatom over a second-layer C, which may not be the measured centre, were 2.01 eV too high (62%). Against 46 measured levels of main-group defects in bulk crystals, placed in the middle of such stacks' channels, HSE06 gave a value for 43, and was 0.13 eV off on average (7% of the gap). That missed our marks, but beat predicting no change between like cases. Against 24 measured levels of transition metals placed likewise, HSE06 was 0.18 eV off on average (13% of the gap). That passed our check. Against 9 measured levels in insulators, which are less surely assigned, HSE06 gave a value for 7, and was 0.54 eV off on average (8% of the insulator's calculated gap), mostly too low. That missed our marks, but beat predicting no change between like cases. Against 36 measured valence offsets at insulators, HSE06 was 0.73 eV off on average (36% of their size), mostly too low. That missed our marks, but beat predicting no change between like cases. HSE06's isotropic hyperfine couplings were a median of 22% from 9 measured ones. That missed our marks, but beat predicting no change between like cases."], "members": [{"member": "Mo: interstitial H, 4.3 Å into the amorphous HfO₂ from interface 1, monolayer MoS₂ under amorphous HfO₂ (started beside O166), from the valence edge of monolayer MoS₂", "HSE06": 2.56, "HISS": 2.77, "r²SCAN": 2.45}, {"member": "W: interstitial H, 4.3 Å into the amorphous HfO₂ from interface 1, monolayer WS₂ under amorphous HfO₂ (started beside O166), from the valence edge of monolayer WS₂", "HSE06": 2.56, "HISS": 2.77, "r²SCAN": 2.46}], "agreement": {"margin": 0.05, "all methods": {"on_each_member's_sign": {"agree": 2, "disagree": 0}, "on_each_pair's_order": {"agree": 0, "disagree": 0, "too_close_to_tell": 1}}, "HISS against HSE06": {"on_each_member's_sign": {"agree": 2, "disagree": 0}, "on_each_pair's_order": {"agree": 0, "disagree": 0, "too_close_to_tell": 1}, "mean_difference": 0.21, "mean_absolute_difference_as_percent_of_the_mean_size": 8.2, "mean_absolute_difference_in_changes_between_members_as_percent_of_their_mean_size": null}, "r²SCAN against HSE06": {"on_each_member's_sign": {"agree": 2, "disagree": 0}, "on_each_pair's_order": {"agree": 0, "disagree": 0, "too_close_to_tell": 1}, "mean_difference": -0.105, "mean_absolute_difference_as_percent_of_the_mean_size": 4.1, "mean_absolute_difference_in_changes_between_members_as_percent_of_their_mean_size": null}}}, {"quantity": "the level +1/0, in eV over the valence edge that each member names", "methods_and_checks": ["Plane-wave PAW DFT, with waves that fade out about a cutoff of 510 eV and end at 561, the one k-point (¼, ¼, ¼) and 0.01 eV of Gaussian smearing. The meta-GGA r²SCAN and the screened hybrid HSE06 each relaxed all the atoms, at a fixed lattice. In this stack r²SCAN has rVV10 and HSE06 has D3(BJ), and the others have no dispersion. In the model that corrects for periodic images, the sheet has its bulk crystal's permittivities over one layer's spacing, and a further 0.6 Å of vacuum, with smoothed edges, parts it from the insulator on each side. That width was fitted to the far atoms' potentials in 58 charged states of such stacks with glasses, and in five with h-BN. Each cell is a periodic stack of 200 to 350 atoms or so, and a charge's images are corrected for in a model of layered dielectrics. Each charge has the lowest form that a search found near that site with the charge kept at the defect. Where a level lies outside the stack's gap, one of its charges is only metastable, and may lie several eV over a form that gives its carrier to the bands. A layer's band edges are calculated apart, in the same functional on a k-mesh, and lined up by the potential at its inner atoms. They are the bulk material's, and lack a thin layer's confinement, though a monolayer's are those of the lone sheet. A crystal's have r²SCAN's shift from spin–orbit coupling, which nothing else has, and a glass's lie in the tails of its bands. Against 10 measured levels of dangling bonds at Si and SiC under SiO₂, HSE06 was 0.58 eV off on average (28% of the gap). That failed our check, as it did no better between like cases than predicting no change. On Si its +1/0 levels were on average 0.31 eV too low (28%), and its 0/−1 levels 0.13 eV too high (12%). On SiC those of a C adatom over a second-layer C, which may not be the measured centre, were 2.01 eV too high (62%). Against 46 measured levels of main-group defects in bulk crystals, placed in the middle of such stacks' channels, HSE06 gave a value for 43, and was 0.13 eV off on average (7% of the gap). That missed our marks, but beat predicting no change between like cases. Against 24 measured levels of transition metals placed likewise, HSE06 was 0.18 eV off on average (13% of the gap). That passed our check. Against 9 measured levels in insulators, which are less surely assigned, HSE06 gave a value for 7, and was 0.54 eV off on average (8% of the insulator's calculated gap), mostly too low. That missed our marks, but beat predicting no change between like cases. Against 36 measured valence offsets at insulators, HSE06 was 0.73 eV off on average (36% of their size), mostly too low. That missed our marks, but beat predicting no change between like cases. HSE06's isotropic hyperfine couplings were a median of 22% from 9 measured ones. That missed our marks, but beat predicting no change between like cases."], "members": [{"member": "Mo: interstitial H, in charge +1, 3.7 Å into the amorphous HfO₂ from interface 1, monolayer MoS₂ under amorphous HfO₂; in charge 0, 4.3 Å into the amorphous HfO₂ from interface 1, monolayer MoS₂ under amorphous HfO₂ (started beside O166), from the valence edge of monolayer MoS₂", "note": "In HSE06 these two charges are never the lowest together.", "HSE06": 4.81, "HISS": 5.08, "TASK": 4.68, "r²SCAN": 4.16}, {"member": "W: interstitial H, in charge +1, 3.8 Å into the amorphous HfO₂ from interface 1, monolayer WS₂ under amorphous HfO₂; in charge 0, 4.3 Å into the amorphous HfO₂ from interface 1, monolayer WS₂ under amorphous HfO₂ (started beside O166), from the valence edge of monolayer WS₂", "note": "In HSE06 these two charges are never the lowest together.", "HSE06": 4.37, "HISS": 4.62, "TASK": 4.31, "r²SCAN": 3.79}], "agreement": {"margin": 0.05, "HISS against HSE06": {"on_each_member's_sign": {"agree": 2, "disagree": 0}, "on_each_pair's_order": {"agree": 1, "disagree": 0}, "mean_difference": 0.26, "mean_absolute_difference_as_percent_of_the_mean_size": 5.7, "mean_absolute_difference_in_changes_between_members_as_percent_of_their_mean_size": 4.5}, "TASK against HSE06": {"on_each_member's_sign": {"agree": 2, "disagree": 0}, "on_each_pair's_order": {"agree": 1, "disagree": 0}, "mean_difference": -0.095, "mean_absolute_difference_as_percent_of_the_mean_size": 2.1, "mean_absolute_difference_in_changes_between_members_as_percent_of_their_mean_size": 15.9}, "r²SCAN against HSE06": {"on_each_member's_sign": {"agree": 2, "disagree": 0}, "on_each_pair's_order": {"agree": 1, "disagree": 0}, "mean_difference": -0.615, "mean_absolute_difference_as_percent_of_the_mean_size": 13.4, "mean_absolute_difference_in_changes_between_members_as_percent_of_their_mean_size": 15.9}}}, {"quantity": "the level +1/−1, in eV over the valence edge that each member names", "methods_and_checks": ["Plane-wave PAW DFT, with waves that fade out about a cutoff of 510 eV and end at 561, the one k-point (¼, ¼, ¼) and 0.01 eV of Gaussian smearing. The meta-GGA r²SCAN and the screened hybrid HSE06 each relaxed all the atoms, at a fixed lattice. In this stack r²SCAN has rVV10 and HSE06 has D3(BJ), and the others have no dispersion. In the model that corrects for periodic images, the sheet has its bulk crystal's permittivities over one layer's spacing, and a further 0.6 Å of vacuum, with smoothed edges, parts it from the insulator on each side. That width was fitted to the far atoms' potentials in 58 charged states of such stacks with glasses, and in five with h-BN. Each cell is a periodic stack of 200 to 350 atoms or so, and a charge's images are corrected for in a model of layered dielectrics. Each charge has the lowest form that a search found near that site with the charge kept at the defect. Where a level lies outside the stack's gap, one of its charges is only metastable, and may lie several eV over a form that gives its carrier to the bands. A layer's band edges are calculated apart, in the same functional on a k-mesh, and lined up by the potential at its inner atoms. They are the bulk material's, and lack a thin layer's confinement, though a monolayer's are those of the lone sheet. A crystal's have r²SCAN's shift from spin–orbit coupling, which nothing else has, and a glass's lie in the tails of its bands. Against 10 measured levels of dangling bonds at Si and SiC under SiO₂, HSE06 was 0.58 eV off on average (28% of the gap). That failed our check, as it did no better between like cases than predicting no change. On Si its +1/0 levels were on average 0.31 eV too low (28%), and its 0/−1 levels 0.13 eV too high (12%). On SiC those of a C adatom over a second-layer C, which may not be the measured centre, were 2.01 eV too high (62%). Against 46 measured levels of main-group defects in bulk crystals, placed in the middle of such stacks' channels, HSE06 gave a value for 43, and was 0.13 eV off on average (7% of the gap). That missed our marks, but beat predicting no change between like cases. Against 24 measured levels of transition metals placed likewise, HSE06 was 0.18 eV off on average (13% of the gap). That passed our check. Against 9 measured levels in insulators, which are less surely assigned, HSE06 gave a value for 7, and was 0.54 eV off on average (8% of the insulator's calculated gap), mostly too low. That missed our marks, but beat predicting no change between like cases. Against 36 measured valence offsets at insulators, HSE06 was 0.73 eV off on average (36% of their size), mostly too low. That missed our marks, but beat predicting no change between like cases. HSE06's isotropic hyperfine couplings were a median of 22% from 9 measured ones. That missed our marks, but beat predicting no change between like cases."], "members": [{"member": "Mo: interstitial H, in charge +1, 3.7 Å into the amorphous HfO₂ from interface 1, monolayer MoS₂ under amorphous HfO₂; in charge −1, 2.5 Å into the amorphous HfO₂ from interface 1, monolayer MoS₂ under amorphous HfO₂ (started beside O166), from the valence edge of monolayer MoS₂", "HSE06": 2.8, "HISS": 2.96, "TASK": 2.63, "r²SCAN": 2.36}, {"member": "W: interstitial H, in charge +1, 3.8 Å into the amorphous HfO₂ from interface 1, monolayer WS₂ under amorphous HfO₂; in charge −1, 2.6 Å into the amorphous HfO₂ from interface 1, monolayer WS₂ under amorphous HfO₂ (started beside O166), from the valence edge of monolayer WS₂", "HSE06": 2.36, "HISS": 2.5, "TASK": 2.27, "r²SCAN": 1.99}], "agreement": {"margin": 0.05, "HISS against HSE06": {"on_each_member's_sign": {"agree": 2, "disagree": 0}, "on_each_pair's_order": {"agree": 1, "disagree": 0}, "mean_difference": 0.15, "mean_absolute_difference_as_percent_of_the_mean_size": 5.8, "mean_absolute_difference_in_changes_between_members_as_percent_of_their_mean_size": 4.5}, "TASK against HSE06": {"on_each_member's_sign": {"agree": 2, "disagree": 0}, "on_each_pair's_order": {"agree": 1, "disagree": 0}, "mean_difference": -0.13, "mean_absolute_difference_as_percent_of_the_mean_size": 5.0, "mean_absolute_difference_in_changes_between_members_as_percent_of_their_mean_size": 18.2}, "r²SCAN against HSE06": {"on_each_member's_sign": {"agree": 2, "disagree": 0}, "on_each_pair's_order": {"agree": 1, "disagree": 0}, "mean_difference": -0.405, "mean_absolute_difference_as_percent_of_the_mean_size": 15.7, "mean_absolute_difference_in_changes_between_members_as_percent_of_their_mean_size": 15.9}}}, {"quantity": "the level 0/−1, in eV over the valence edge that each member names", "methods_and_checks": ["Plane-wave PAW DFT, with waves that fade out about a cutoff of 510 eV and end at 561, the one k-point (¼, ¼, ¼) and 0.01 eV of Gaussian smearing. The meta-GGA r²SCAN and the screened hybrid HSE06 each relaxed all the atoms, at a fixed lattice. In this stack r²SCAN has rVV10 and HSE06 has D3(BJ), and the others have no dispersion. In the model that corrects for periodic images, the sheet has its bulk crystal's permittivities over one layer's spacing, and a further 0.6 Å of vacuum, with smoothed edges, parts it from the insulator on each side. That width was fitted to the far atoms' potentials in 58 charged states of such stacks with glasses, and in five with h-BN. Each cell is a periodic stack of 200 to 350 atoms or so, and a charge's images are corrected for in a model of layered dielectrics. Each charge has the lowest form that a search found near that site with the charge kept at the defect. Where a level lies outside the stack's gap, one of its charges is only metastable, and may lie several eV over a form that gives its carrier to the bands. A layer's band edges are calculated apart, in the same functional on a k-mesh, and lined up by the potential at its inner atoms. They are the bulk material's, and lack a thin layer's confinement, though a monolayer's are those of the lone sheet. A crystal's have r²SCAN's shift from spin–orbit coupling, which nothing else has, and a glass's lie in the tails of its bands. Against 10 measured levels of dangling bonds at Si and SiC under SiO₂, HSE06 was 0.58 eV off on average (28% of the gap). That failed our check, as it did no better between like cases than predicting no change. On Si its +1/0 levels were on average 0.31 eV too low (28%), and its 0/−1 levels 0.13 eV too high (12%). On SiC those of a C adatom over a second-layer C, which may not be the measured centre, were 2.01 eV too high (62%). Against 46 measured levels of main-group defects in bulk crystals, placed in the middle of such stacks' channels, HSE06 gave a value for 43, and was 0.13 eV off on average (7% of the gap). That missed our marks, but beat predicting no change between like cases. Against 24 measured levels of transition metals placed likewise, HSE06 was 0.18 eV off on average (13% of the gap). That passed our check. Against 9 measured levels in insulators, which are less surely assigned, HSE06 gave a value for 7, and was 0.54 eV off on average (8% of the insulator's calculated gap), mostly too low. That missed our marks, but beat predicting no change between like cases. Against 36 measured valence offsets at insulators, HSE06 was 0.73 eV off on average (36% of their size), mostly too low. That missed our marks, but beat predicting no change between like cases. HSE06's isotropic hyperfine couplings were a median of 22% from 9 measured ones. That missed our marks, but beat predicting no change between like cases."], "members": [{"member": "Mo: interstitial H, in charge 0, 4.3 Å into the amorphous HfO₂ from interface 1, monolayer MoS₂ under amorphous HfO₂; in charge −1, 2.5 Å into the amorphous HfO₂ from interface 1, monolayer MoS₂ under amorphous HfO₂ (started beside O166), from the valence edge of monolayer MoS₂", "note": "In HSE06 these two charges are never the lowest together.", "HSE06": 0.78, "HISS": 0.84, "TASK": 0.59, "r²SCAN": 0.57}, {"member": "W: interstitial H, in charge 0, 4.3 Å into the amorphous HfO₂ from interface 1, monolayer WS₂ under amorphous HfO₂; in charge −1, 2.6 Å into the amorphous HfO₂ from interface 1, monolayer WS₂ under amorphous HfO₂ (started beside O166), from the valence edge of monolayer WS₂", "note": "In HSE06 these two charges are never the lowest together.", "HSE06": 0.35, "HISS": 0.38, "TASK": 0.24, "r²SCAN": 0.2}], "agreement": {"margin": 0.05, "HISS against HSE06": {"on_each_member's_sign": {"agree": 2, "disagree": 0}, "on_each_pair's_order": {"agree": 1, "disagree": 0}, "mean_difference": 0.045, "mean_absolute_difference_as_percent_of_the_mean_size": 8.0, "mean_absolute_difference_in_changes_between_members_as_percent_of_their_mean_size": 7.0}, "TASK against HSE06": {"on_each_member's_sign": {"agree": 2, "disagree": 0}, "on_each_pair's_order": {"agree": 1, "disagree": 0}, "mean_difference": -0.15, "mean_absolute_difference_as_percent_of_the_mean_size": 26.5, "mean_absolute_difference_in_changes_between_members_as_percent_of_their_mean_size": 18.6}, "r²SCAN against HSE06": {"on_each_member's_sign": {"agree": 2, "disagree": 0}, "on_each_pair's_order": {"agree": 1, "disagree": 0}, "mean_difference": -0.18, "mean_absolute_difference_as_percent_of_the_mean_size": 31.9, "mean_absolute_difference_in_changes_between_members_as_percent_of_their_mean_size": 14.0}}}]}